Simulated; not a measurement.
{"formula": "MgCdS2", "space_group": "P1", "property": "band gap", "method": {"name": "HSE06, without phonons or spin–orbit coupling, but for the values that name the coupling", "program": "dft", "known_error": "In our tests on 150 semiconductors to which it gave 1 to 4 eV, HSE06 missed the measured gap by 0.3 eV on average, and was up to about 1 eV too narrow in ionic ones."}, "caution": "The crystal's structure or ground state is in some doubt; see the notes after the results.", "structure": {"cell": {"a": 3.89, "b": 6.498, "c": 7.406, "alpha": 90.16, "beta": 90.42, "gamma": 97.94}, "sites": [["Mg", "1a", 0, 0, 0], ["Mg", "1a", 0.2773, 0.5836, 0.7134], ["Cd", "1a", 0.5243, 0.5, 0.1691], ["Cd", "1a", 0.7722, 0.0801, 0.4673], ["S", "1a", 0.3329, 0.3375, 0.4705], ["S", "1a", 0.4914, 0.89, 0.1825], ["S", "1a", 0.8361, 0.8197, 0.7114], ["S", "1a", 0.9968, 0.3752, 0.9681]], "relaxed_in": "r²SCAN", "starting_structure": "a calculated one from the Alexandria database"}, "values": {"band_gap_eV": 2.93, "gap_type": "direct", "valence_top_at": "Γ", "conduction_bottom_at": "Γ", "least_direct_gap_eV": 2.93, "band_gap_with_spin_orbit_eV": 2.92}, "ground_state": {"method": "r²SCAN", "program": "dft", "energy_above_hull_meV_per_atom": 84, "band_gap_eV": 2.45, "magnetic_order": "none"}, "notes_on_the_results": {"notes": ["The gap with spin–orbit coupling is HSE06's, less the 0.01 eV that the coupling takes from the gap in r²SCAN on this structure.", "The remaining notes are on the crystal's structure and ground state.", "Another structure of this formula, one built by analogy in space group P-4m2, lies 66 meV per atom below the crystal."]}, "run_times": {"this_property": ["HSE06 single point with band energies (8 atoms, 63 k-points, bands at 5 k-points): 26 s on 16 vCPUs (Intel Xeon).", "r²SCAN+SOC single point with band energies (8 atoms, 60 k-points, with a search for the band edges over many further k-points): 27 s on 16 vCPUs (AMD EPYC).", "Together these used 14 vCPU-minutes.", "Of these, the runs added for a study of the band edges with spin–orbit coupling (methods run: r²SCAN+SOC) used 7.2 vCPU-minutes.", "A calculation may also rest on runs that weren't added for it."]}}